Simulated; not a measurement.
{"formula": "SrFeF6", "space_group": "P-1", "property": "band gap and magnetic moments under pressure", "method": {"name": "r²SCAN+U (U = 2.5 eV on Fe), from cells of slightly less and more volume with the shape and atoms relaxed, at 0 K", "program": "dft", "known_error": "In our tests of r²SCAN on nine mostly stiff crystals without moments, the gap's dE/d ln V was on average 1.0 eV from the measured one and its dE/dP 7 meV per GPa, though a soft crystal's error per GPa can be many times that, and those tests say nothing of a magnet's slopes."}, "notes": ["The remaining notes are on the crystal's structure and ground state.", "In our tests on five chlorides and bromides, the gap in r²SCAN with a U was up to 1.5 eV too narrow. We have tested no fluoride, whose gap may be several eV too narrow.", "r²SCAN+U can choose the wrong magnetic order, or give one to a crystal that really has none."], "caution": "The crystal's structure or ground state is in some doubt; see the notes after the results.", "structure": {"cell": {"a": 4.496, "b": 4.64, "c": 5.033, "alpha": 98.95, "beta": 100.94, "gamma": 96.53}, "sites": [["Sr", "1a", 0, 0, 0], ["Fe", "1h", 0.5, 0.5, 0.5], ["F", "2i", 0.1837, 0.5812, 0.2473], ["F", "2i", 0.2516, 0.1957, 0.5422], ["F", "2i", 0.4163, 0.7575, 0.8063]], "relaxed_in": "r²SCAN+U (U = 2.5 eV on Fe)", "starting_structure": "a guess, made by putting other elements into a structure that a learned potential had relaxed, and scaling its cell"}, "values": {"gap_slope_with_pressure_meV_per_GPa": null, "gap_slope_with_log_volume_eV": null, "least_direct_gap_slope_with_log_volume_eV": null, "log_moment_slope_with_log_volume": null, "hydrostatic_bulk_modulus_GPa": null}, "ground_state": {"method": "r²SCAN+U", "program": "dft", "energy_above_hull_meV_per_atom": 0, "band_gap_eV": 0.49, "magnetic_order": "ferromagnetic", "kind_of_order_is_decided_in_this_method": false}, "notes_on_the_results": {"notes": ["Under pressure the stress doesn't follow the strain smoothly, as happens near a transition, so the numbers that follow may be far off, and don't count as results. With 2% less and more volume (steps of 0.02 in ln V), and the shape and atoms relaxed, in the same magnetic order, the pressure changes by +0.51 and −0.20 GPa, which is a bulk modulus of 17.8 GPa. Each 1% of volume changes a by 0.41%, b by −0.50% and c by 1.27%, and the angles too. The r²SCAN+U gap changes by +8 meV when squeezed and by +9 meV when stretched. Those make no single slope. The squeezed side alone gives a dE/d ln V of −0.42 eV and the stretched side 0.44, and neither counts as a result. The least direct gap changes by +40 meV when squeezed and by +3 meV when stretched. Those make no single slope. The squeezed side alone gives a dE/d ln V of −1.99 eV and the stretched side 0.13, and neither counts as a result. The integral of the spin density's size, which is 0.53 μB per atom, changes by +0.13% when squeezed and by +0.19% when stretched, so d ln m/d ln V is 0.02. The net moment doesn't change.", "The remaining notes are on the crystal's structure and ground state.", "The crystal's relaxation began in space group R-3 with 8 atoms in the primitive cell, and didn't keep that symmetry.", "The magnetic order is undecided, since the lowest states are too close to rank with confidence."]}, "run_times": {"this_property": ["r²SCAN+U relaxation in a fixed cell, 11 runs (8 atoms, 420 k-points, spin-polarised): from 16 s (1 step) to 62 s (6 steps) on 16 vCPUs, summing to 6.4 min.", "r²SCAN+U single point with band energies, 3 runs (8 atoms, 420 k-points, spin-polarised): from 10 s (bands at 151 k-points) to 16 s (bands at 150 k-points) on 16 vCPUs (AMD EPYC), summing to 38 s.", "Together these used 1.9 vCPU-hours."]}}